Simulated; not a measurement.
{"series": "CoH(PF3)* → Co(PF3)* + H*, on the clean faces of conductors", "what_changes": "the face", "about": "These values are gathered from the members' own records, and the series may have further members that aren't given here. A pair of members is compared in the methods that have both. The methods disagree on it if two put it in opposite orders, each by more than any stated margin, and it's otherwise too close to tell if one is within that margin. Signs are counted likewise. A percentage is null where the mean size is within the margin. Agreement between methods doesn't show that they're right.", "quantities": [{"quantity": "the reaction's energy, in eV", "methods_and_checks": ["Plane-wave PAW DFT. rev-vdW-DF2 made the structures and vibrations, from starts that learned potentials proposed, and r²SCAN+rVV10, optB88-vdW and RPBE are single points on those structures. optB88-vdW is close kin to rev-vdW-DF2, so their agreement shows little, and RPBE has no dispersion, so it binds large fragments too weakly. A star marks what is adsorbed. Each fragment is alone in its cell on a clean face, where a film that grows is crowded and rough. Energies are electronic, with no zero-point energy unless they say so. Against 9 binding energies of H, O and small molecules on Ru, Rh and Ir, derived from measurements, the mean absolute error was 0.33 eV (29% of the mean size) in rev-vdW-DF2, 0.49 (43%) in r²SCAN+rVV10, 0.33 (29%) in optB88-vdW and 0.29 (25%) in RPBE. In rev-vdW-DF2, all of them were too strong. RPBE's error is mostly that of NH₃ and two alkanes, which it binds too weakly or not at all. In rev-vdW-DF2, 7 differences between them of over 0.2 eV (0.61 on average) were 25% off, and 100% had the right sign. So rev-vdW-DF2 missed our pass mark (0.2 eV and 25%, with differences under 50% off and 85% right in sign). Trends between faces are barely tested. No measured case had a halogen, a precursor or a large ligand, or was on Mo or a compound. In all 26 whole reactions that were checked against tabulated enthalpies (of metal halides, carbonyls and RuO₄), all four methods put the way from the gaseous precursor to the film too far uphill, by a mean 1.6 to 1.9 eV a molecule (47% to 57% of the mean size). Their spread doesn't show this error, and how it's shared among the steps is unknown."], "members": [{"member": "Co(0001)", "note": "CoH(PF3)* has a ligand that touches its Co only by another atom than the usual P, which is 3.32 Å away. Co(PF3)* has a ligand that touches its Co only by another atom than the usual P, which is 3.18 Å away. Co(PF3)* is 0.36 eV higher in rev-vdW-DF2 in the lowest pose found with no bond past the usual limit.", "rev-vdW-DF2": -0.15, "r²SCAN+rVV10": -0.19, "optB88-vdW": -0.16, "RPBE": -0.16}, {"member": "CoAl(110)", "note": "CoH(PF3)* has a ligand that touches its Co only by another atom than the usual P, which is 3.35 Å away. CoH(PF3)* has a moment, but r²SCAN+rVV10 would make the whole slab a magnet. So that method ran without spin, and its energy includes rev-vdW-DF2's change with spin, of -0.28 eV. CoH(PF3)* had the program's warning on its electronic state: unconfirmed state. Co(PF3)* has a moment, but r²SCAN+rVV10 would make the whole slab a magnet. So that method ran without spin, and its energy includes rev-vdW-DF2's change with spin, of -0.38 eV.", "rev-vdW-DF2": -0.15, "optB88-vdW": -0.08, "RPBE": -0.06}, {"member": "CoSi(100)", "note": "Co(PF3)* has a moment, but r²SCAN+rVV10 would make the whole slab a magnet. So that method ran without spin, and its energy includes rev-vdW-DF2's change with spin, of -0.07 eV.", "rev-vdW-DF2": 0.43, "r²SCAN+rVV10": 0.43, "optB88-vdW": 0.44, "RPBE": 0.45}, {"member": "CoSi₂(110)", "rev-vdW-DF2": -0.68, "r²SCAN+rVV10": -0.77, "optB88-vdW": -0.69, "RPBE": -0.68}, {"member": "CoSi₂(111)", "rev-vdW-DF2": -0.2, "r²SCAN+rVV10": -0.23, "optB88-vdW": -0.24, "RPBE": -0.24}]}, {"quantity": "the barrier, as the rise from the reactants to the highest of them, the top and the products, in eV", "methods_and_checks": ["Plane-wave PAW DFT. rev-vdW-DF2 made the structures and vibrations, from starts that learned potentials proposed, and r²SCAN+rVV10, optB88-vdW and RPBE are single points on those structures. optB88-vdW is close kin to rev-vdW-DF2, so their agreement shows little, and RPBE has no dispersion, so it binds large fragments too weakly. A star marks what is adsorbed. Each fragment is alone in its cell on a clean face, where a film that grows is crowded and rough. Energies are electronic, with no zero-point energy unless they say so. Against 15 barriers of small molecules on Ru, Rh, Ir and NiAl, derived from measurements (three are those of functionals that match molecular beams, one of them RPBE), the mean absolute error was 0.41 eV (46% of the mean size) in rev-vdW-DF2, 0.50 (55%) in r²SCAN+rVV10, 0.35 (39%) in optB88-vdW and 0.16 (18%) in RPBE. On average rev-vdW-DF2 put the 7 from the gas 0.56 eV (77%) too low, the 5 splittings on the surface 0.29 eV (31%) too low and the 3 recombinations 0.28 eV (22%) too high. In rev-vdW-DF2, 29 differences between them of over 0.2 eV (0.87 on average) were 58% off, and 86% had the right sign. So rev-vdW-DF2 missed our pass mark (0.2 eV and 25%, with differences under 50% off and 85% right in sign). RPBE met it. Trends between faces are barely tested. No measured case had a halogen, a precursor or a large ligand, or was on Mo or a silicide. In all 26 whole reactions that were checked against tabulated enthalpies (of metal halides, carbonyls and RuO₄), all four methods put the way from the gaseous precursor to the film too far uphill, by a mean 1.6 to 1.9 eV a molecule (47% to 57% of the mean size). Their spread doesn't show this error, and how it's shared among the steps is unknown."], "members": [{"member": "Co(0001)", "note": "CoH(PF3)* has a ligand that touches its Co only by another atom than the usual P, which is 3.32 Å away. Co(PF3)* has a ligand that touches its Co only by another atom than the usual P, which is 3.18 Å away. Co(PF3)* is 0.36 eV higher in rev-vdW-DF2 in the lowest pose found with no bond past the usual limit.", "rev-vdW-DF2": 0.08, "r²SCAN+rVV10": 0.06, "optB88-vdW": 0.09, "RPBE": 0.09}, {"member": "CoAl(110)", "note": "CoH(PF3)* has a ligand that touches its Co only by another atom than the usual P, which is 3.35 Å away. CoH(PF3)* has a moment, but r²SCAN+rVV10 would make the whole slab a magnet. So that method ran without spin, and its energy includes rev-vdW-DF2's change with spin, of -0.28 eV. CoH(PF3)* had the program's warning on its electronic state: unconfirmed state. Co(PF3)* has a moment, but r²SCAN+rVV10 would make the whole slab a magnet. So that method ran without spin, and its energy includes rev-vdW-DF2's change with spin, of -0.38 eV. The top has a moment, but r²SCAN+rVV10 would make the whole slab a magnet. So that method ran without spin, and its energy includes rev-vdW-DF2's change with spin, of -0.14 eV. The top had the program's warning on its electronic state: unconfirmed state. ", "rev-vdW-DF2": 0.16, "optB88-vdW": 0.16, "RPBE": 0.03}, {"member": "CoSi(100)", "note": "Co(PF3)* has a moment, but r²SCAN+rVV10 would make the whole slab a magnet. So that method ran without spin, and its energy includes rev-vdW-DF2's change with spin, of -0.07 eV.", "rev-vdW-DF2": 0.49, "r²SCAN+rVV10": 0.54, "optB88-vdW": 0.48, "RPBE": 0.48}, {"member": "CoSi₂(110)", "rev-vdW-DF2": 0.04, "r²SCAN+rVV10": 0.03, "optB88-vdW": 0.04, "RPBE": 0.05}, {"member": "CoSi₂(111)", "rev-vdW-DF2": 0.15, "r²SCAN+rVV10": 0.18, "optB88-vdW": 0.14, "RPBE": 0.14}]}]}